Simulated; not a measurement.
{"material": "amorphous Al₆₀Si₂₃Ta₁₇ oxide", "family": "amorphous high-κ oxides", "design": {"base": "Al", "second": "Si", "second_percent": 23, "third": "Ta", "third_percent": 17, "fourth": null, "fourth_percent": 0, "nitrogen": 0}, "nominal_atomic_percent": {"Al": 21.54, "O": 64.09, "Si": 8.26, "Ta": 6.1}, "method": "One cell of this glass, which learned potentials quenched from the melt and DFT then relaxed. One cell's values scatter about the glass's. Springs kept the hot anions from pairing. So fast a quench leaves more disorder than a real glass has, and the composition may really crystallise or unmix. VASP then calculated the cells in r²SCAN+rVV10 at one k-point, without spin. A cell counts as relaxed if no force is over 0.15 eV/Å. A learned potential proposes how the ions follow a strain or a field, and directions in which it slides are pinned. That can leave one cell's modulus a fifth too high. The moduli are Voigt's averages, an upper bound. Neighbours are counted within 1.32 times the cation's usual distance to its three nearest anions, and their means are over the cations. The mean bond length averages each kind of bond's median. The formation energy is from the elements' crystals and molecules, whose runs had their own cutoff and k-meshes, with no correction. The electrons' responses are plain r²SCAN's. The spectrum is of independent electrons on a finer mesh, with the empty bands raised by HSE06's shift. Tauc's line is fitted where α is 30,000 to 200,000 per cm, and no gap is given where it ends well below the cells' lowest transitions. The index is at 633 nm, from ε∞ in a finite field, with that spectrum's dispersion.", "check_against_measurements": {"summary": "Against measurements on dense films and bulk glasses of oxides and oxynitrides, this method's mean error, and its root-mean-square error in a change, were: density 1% low and 5% (45 cases); Young's modulus 18% low and 21% (29 cases); index 1% high and 3% (34 cases); dielectric constant κ 3% low and 37% (76 cases); Tauc gap 13% low and 23% (31 cases, and 1 with no value). Over amorphous materials of all sorts, they were 1% high and 2% for 50 bond lengths, and 1% high and 13% for 53 coordination numbers. No formation energy or thermal conductivity was compared.", "properties": {"density": {"bar": "met", "least_change_taken_as_resolved": "12%"}, "Young's modulus": {"bar": "missed, with an error in a change of 21% (23% among films), against a bar of 11% and 64% for predicting no change", "least_change_taken_as_resolved": "26%"}, "refractive index": {"bar": "missed, with an error in a change of 4.1% among films, against a bar of 3.5% and 19% for predicting no change", "least_change_taken_as_resolved": "7%"}, "dielectric constant κ": {"bar": "missed, with an error in a change of 37% (45% among films), against a bar of 15% and 90% for predicting no change", "least_change_taken_as_resolved": "57%"}, "Tauc gap": {"bar": "missed, with an error in a change of 23%, against a bar of 9% and 39% for predicting no change", "least_change_taken_as_resolved": "26%"}, "mean bond length": {"bar": "missed, with an error in a change of 2.7% among films, against a bar of 2% and 22% for predicting no change", "least_change_taken_as_resolved": "4%"}, "mean coordination number": {"bar": "missed, with an error in a change of 13% (15% among films), against a bar of 10% and 69% for predicting no change", "least_change_taken_as_resolved": "17%"}}}, "atoms_in_the_cell": {"Al": 22, "O": 66, "Si": 9, "Ta": 6}, "density_g_per_cm3": 3.947, "youngs_modulus_gpa": 109.568, "mean_coordination": 4.622, "mean_bond_length_angstrom": 1.798, "formation_energy_ev_per_atom": -3.088, "bulk_modulus_gpa": 82.363, "shear_modulus_gpa": 42.857, "failures": [], "structure_from_the_learned_potential": {"cubic_cell_side_angstrom": 10.805, "positions_angstrom": {"Al": [[8.551, 6.282, 0.447], [2.487, 3.371, 5.003], [0.512, 8.725, 5.344], [3.154, 7.218, 4.468], [6.645, 0.869, 9.758], [5.364, 1.995, 5.317], [1.348, 0.811, 9.281], [1.785, 6.056, 6.594], [0.822, 0.781, 4.25], [8.06, 10.084, 1.339], [5.246, 3.898, 9.222], [3.976, 1.515, 9.121], [9.615, 1.766, 0.677], [10.241, 10.214, 7.189], [6.934, 4.977, 2.74], [9.778, 6.064, 3.287], [1.412, 6.944, 1.64], [2.659, 0.386, 6.29], [4.218, 8.347, 2.288], [2.252, 3.956, 8.159], [7.44, 8.527, 9.884], [0.358, 3.937, 2.708]], "O": [[10.144, 8.508, 6.661], [0.676, 7.974, 9.207], [1.184, 4.384, 9.505], [8.05, 6.324, 7.509], [9.511, 3.612, 8.794], [4.417, 3.485, 5.095], [10.104, 1.772, 4.437], [7.568, 3.41, 3.335], [2.091, 6.63, 0.112], [5.454, 9.73, 2.761], [10.13, 2.849, 1.885], [8.802, 8.39, 0.446], [3.244, 8.339, 9.291], [10.277, 7.596, 3.97], [9.036, 0.316, 6.416], [1.998, 4.302, 6.427], [9.937, 4.509, 4.1], [0.326, 9.836, 3.879], [10.698, 10.61, 8.818], [9.603, 10.791, 0.681], [4.421, 1.029, 1.476], [6.077, 5.468, 4.194], [0.094, 6.035, 7.112], [8.284, 4.521, 0.23], [2.511, 6.13, 8.206], [5.307, 1.018, 3.893], [3.709, 5.896, 5.449], [6.135, 8.443, 8.669], [7.081, 0.772, 8.064], [6.995, 6.872, 10.588], [3.059, 9.515, 1.674], [0.945, 10.369, 6.178], [1.285, 10.329, 10.726], [8.322, 6.097, 2.314], [2.765, 0.342, 8.117], [5.854, 4.94, 6.742], [7.159, 0.732, 1.921], [5.848, 5.076, 1.436], [4.315, 9.004, 6.563], [1.534, 1.021, 2.589], [8.984, 8.815, 8.895], [5.512, 2.296, 9.875], [8.385, 4.082, 6.244], [1.986, 1.727, 5.29], [4.887, 5.436, 9.877], [4.843, 7.474, 0.963], [3.833, 3.22, 8.355], [4.958, 0.029, 9.364], [8.719, 9.415, 2.821], [9.609, 6.349, 9.811], [8.118, 2.032, 10.374], [1.86, 3.88, 3.514], [6.625, 10.167, 5.743], [4.473, 0.869, 6.28], [1.12, 2.354, 8.135], [7.101, 10.126, 10.611], [0.246, 8.404, 1.557], [3.06, 10.252, 4.716], [1.778, 7.5, 5.526], [0.102, 1.98, 10.31], [4.602, 8.096, 4.121], [2.703, 1.51, 10.36], [0.258, 5.671, 2.115], [7.134, 1.92, 5.643], [2.694, 7.197, 2.803], [7.06, 4.049, 8.666]], "Si": [[7.408, 4.888, 7.223], [10.201, 8.89, 2.914], [5.057, 5.03, 5.314], [7.47, 0.504, 6.553], [8.235, 3.564, 9.793], [5.553, 6.201, 0.33], [2.132, 7.155, 9.434], [5.652, 0.517, 2.376], [0.198, 3.174, 9.225]], "Ta": [[2.593, 0.405, 1.222], [4.895, 9.917, 4.852], [4.551, 9.271, 8.38], [9.731, 7.059, 8.092], [8.763, 3.028, 4.676], [10.422, 9.322, 10.363]]}}, "structure_relaxed_by_dft": {"cubic_cell_side_angstrom": 10.792, "positions_angstrom": {"Al": [[8.532, 6.283, 0.444], [2.478, 3.356, 5.0], [0.506, 8.712, 5.337], [3.163, 7.245, 4.476], [6.635, 0.867, 9.758], [5.351, 1.995, 5.314], [1.357, 0.797, 9.272], [1.798, 6.043, 6.567], [0.82, 0.788, 4.239], [8.049, 10.062, 1.342], [5.242, 3.902, 9.202], [3.982, 1.523, 9.118], [9.595, 1.751, 0.682], [10.236, 10.204, 7.182], [6.907, 4.976, 2.732], [9.756, 6.06, 3.28], [1.419, 6.924, 1.643], [2.661, 0.366, 6.275], [4.219, 8.344, 2.281], [2.258, 3.985, 8.163], [7.423, 8.518, 9.872], [0.35, 3.928, 2.706]], "O": [[10.121, 8.504, 6.653], [0.682, 7.945, 9.194], [1.182, 4.364, 9.517], [8.029, 6.332, 7.497], [9.503, 3.594, 8.782], [4.393, 3.48, 5.096], [10.095, 1.763, 4.432], [7.539, 3.412, 3.328], [2.108, 6.604, 0.122], [5.456, 9.728, 2.737], [10.099, 2.84, 1.893], [8.781, 8.366, 0.456], [3.242, 8.312, 9.269], [10.277, 7.587, 3.971], [9.037, 0.343, 6.43], [1.99, 4.283, 6.42], [9.921, 4.505, 4.091], [0.335, 9.83, 3.874], [10.701, 10.579, 8.81], [9.592, 10.764, 0.678], [4.424, 1.062, 1.478], [6.046, 5.458, 4.183], [0.103, 6.027, 7.094], [8.267, 4.521, 0.231], [2.502, 6.084, 8.2], [5.313, 1.017, 3.892], [3.689, 5.91, 5.463], [6.117, 8.466, 8.663], [7.057, 0.769, 8.062], [6.976, 6.862, 10.557], [3.068, 9.524, 1.68], [0.952, 10.345, 6.176], [1.294, 10.307, 10.71], [8.298, 6.095, 2.312], [2.781, 0.306, 8.107], [5.832, 4.935, 6.739], [7.171, 0.742, 1.924], [5.826, 5.08, 1.424], [4.328, 8.982, 6.542], [1.521, 1.034, 2.584], [8.976, 8.813, 8.895], [5.517, 2.308, 9.868], [8.365, 4.091, 6.222], [1.995, 1.709, 5.278], [4.861, 5.438, 9.847], [4.828, 7.487, 0.939], [3.831, 3.216, 8.339], [4.949, 0.039, 9.387], [8.717, 9.413, 2.825], [9.593, 6.343, 9.8], [8.11, 2.021, 10.361], [1.852, 3.871, 3.511], [6.64, 10.157, 5.732], [4.473, 0.852, 6.271], [1.133, 2.335, 8.13], [7.092, 10.116, 10.608], [0.251, 8.386, 1.551], [3.075, 10.217, 4.706], [1.78, 7.506, 5.528], [0.095, 1.951, 10.3], [4.634, 8.074, 4.096], [2.699, 1.52, 10.34], [0.253, 5.663, 2.113], [7.115, 1.927, 5.648], [2.686, 7.212, 2.812], [7.054, 4.049, 8.651]], "Si": [[7.392, 4.891, 7.21], [10.199, 8.882, 2.913], [5.032, 5.026, 5.311], [7.465, 0.516, 6.552], [8.225, 3.559, 9.782], [5.531, 6.203, 0.313], [2.136, 7.123, 9.427], [5.657, 0.533, 2.368], [0.201, 3.149, 9.219]], "Ta": [[2.595, 0.421, 1.22], [4.918, 9.897, 4.835], [4.525, 9.287, 8.366], [9.723, 7.049, 8.077], [8.745, 3.022, 4.661], [10.413, 9.3, 10.357]]}}, "run_times": ["melt and quench on the learned potential PET-MAD-S 1.6 (with VASP's single points, to correct its pressure), 6 runs (100 to 103 atoms): 4,440 to 6,679 s each on 4 vCPUs (AMD EPYC).", "r²SCAN+rVV10 relaxation in VASP, 6 runs (100 to 103 atoms): 294 to 1,005 s each on 16 vCPUs (AMD EPYC, Intel Xeon).", "r²SCAN response to a field in VASP, 4 runs (100 to 103 atoms): 1,293 to 1,654 s each on 16 vCPUs (AMD EPYC, Intel Xeon).", "r²SCAN+rVV10 force constants in VASP, 4 runs (100 to 103 atoms): 439 to 705 s each on 16 vCPUs (AMD EPYC, Intel Xeon).", "r²SCAN+rVV10 elastic constants in VASP, 6 runs (100 to 103 atoms): 569 to 1,002 s each on 16 vCPUs (AMD EPYC, Intel Xeon).", "HSE06 levels in VASP, 4 runs (100 to 103 atoms): 110 to 322 s each on 16 vCPUs (AMD EPYC).", "r²SCAN optical spectrum in VASP, 4 runs (100 to 103 atoms): 370 to 783 s each on 16 vCPUs (AMD EPYC, Intel Xeon)."]}